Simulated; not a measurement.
{"formula": "SrAg2ZrF8", "space_group": "Pmmm", "property": "band gap under pressure", "method": {"name": "r²SCAN, from cells of slightly less and more volume with the shape and atoms relaxed, at 0 K", "program": "dft", "known_error": "In our tests of r²SCAN on nine mostly stiff crystals without moments, the gap's dE/d ln V was on average 1.0 eV from the measured one and its dE/dP 7 meV per GPa, though a soft crystal's error per GPa can be many times that."}, "notes": ["The remaining notes are on the crystal's structure and ground state.", "r²SCAN puts Cu's and Ag's filled d levels too high, so such a compound's gap is typically 1 to 2 eV too narrow, and can close."], "caution": "Some of these results are doubtful; see the notes after them.", "structure": {"cell": {"a": 3.824, "b": 5.863, "c": 7.816}, "sites": [["Ag", "2q", 0, 0, 0.2437], ["Sr", "1f", 0.5, 0.5, 0], ["Zr", "1h", 0.5, 0.5, 0.5], ["F", "2m", 0, 0.2518, 0], ["F", "2n", 0, 0.3037, 0.5], ["F", "4v", 0.5, 0.285, 0.2909]], "relaxed_in": "r²SCAN", "starting_structure": "a calculated one from the Alexandria database"}, "values": {"gap_slope_with_pressure_meV_per_GPa": -12.3, "gap_slope_with_log_volume_eV": 0.89, "least_direct_gap_slope_with_log_volume_eV": 0.99, "hydrostatic_bulk_modulus_GPa": 72.2}, "ground_state": {"method": "r²SCAN", "program": "dft", "energy_above_hull_meV_per_atom": 70, "band_gap_eV": 2.94, "magnetic_order": "none"}, "notes_on_the_results": {"notes": ["With 2% less and more volume (steps of 0.02 in ln V), and the shape and atoms relaxed, the pressure changes by +1.53 and −1.36 GPa, which is a bulk modulus of 72.2 GPa. Each 1% of volume changes a by 0.22%, b by 0.43% and c by 0.35%.", "The r²SCAN gap changes by −19 meV when squeezed and by +17 meV when stretched, so dE/d ln V is 0.89 eV and dE/dP is −12.3 meV per GPa.", "The least direct gap changes by −21 meV when squeezed and by +19 meV when stretched, so its dE/d ln V is 0.99 eV and its dE/dP is −13.8 meV per GPa.", "A slope of under 1 eV in the volume is within the method's error, so even its sign is unsure."]}, "run_times": {"this_property": ["r²SCAN relaxation in a fixed cell, 6 runs (12 atoms, 240 k-points): from 7 s (1 step) to 17 s (4 steps) on 16 vCPUs (AMD EPYC), summing to 73 s.", "r²SCAN single point with band energies, 3 runs (12 atoms, 48 k-points): from 14 s (bands at 43 k-points) to 16 s (bands at 59 k-points) on 4 vCPUs (AMD EPYC), summing to 45 s.", "Together these used 22 vCPU-minutes."]}}